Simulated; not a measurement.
{"formula": "MgHf4GaC2", "space_group": "P-6m2", "property": "Bader charges", "method": {"name": "r²SCAN, with Bader's analysis of the density", "program": "our DFT code", "known_error": "In our tests on over 100 crystals, our DFT code's and VASP's mean charges of an element differed by 0.01 e in the median, and by about 0.3 e at most, in perchlorates, where our DFT code's match a calculation with all the electrons."}, "notes": ["Sites are numbered by element in the order of the structure's list, and are given only where an element's atoms differ by 0.05 e or more.", "A Bader charge is not an oxidation state: in a salt it's usually smaller, and in an alloy it also counts how the atoms share the space.", "Our own script averages the atoms' charges, and gives any maximum of the density on a bond between two like atoms of a non-metal or metalloid to those atoms.", "Electrons between the atoms, as in an electride, count as an atom's unless the density has a maximum there.", "The values leave out spin–orbit coupling."], "structure": {"cell": {"a": 3.277, "c": 14.814}, "sites": [["Mg", "1a", 0, 0, 0], ["Hf", "2g", 0, 0, 0.3481], ["Hf", "2h", "1/3", "2/3", 0.1806], ["Ga", "1d", "1/3", "2/3", 0.5], ["C", "2i", "2/3", "1/3", 0.2642]], "relaxed_in": "r²SCAN", "starting_structure": "a calculated one from the Open Quantum Materials Database"}, "values": {"mean_charges_e": {"Mg": 1.11, "Hf": 1.13, "Ga": -1.08, "C": -2.29}, "charges_of_unlike_sites_e": {"Hf1": 1.67, "Hf2": 0.6}, "mean_basin_volumes_Å3": {"Mg": 11.2, "Hf": 18.7, "Ga": 23.8, "C": 14.0}}, "ground_state": {"method": "r²SCAN", "program": "our DFT code", "energy_above_hull_meV_per_atom": 70, "magnetic_order": "none"}, "run_times": {"this_property": ["Our DFT code, r²SCAN single point with Bader charges (8 atoms, 900 k-points): 46 s on 4 vCPUs (AMD EPYC)."]}}